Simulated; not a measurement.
{"formula": "Zn(AsF6)F", "space_group": "Imma", "property": "Seebeck coefficient against doping and temperature", "of": {"carriers": "electrons"}, "method": {"name": "Boltzmann equation at a constant relaxation time, on HSE06's bands with spin–orbit coupling, as our own script fitted them to its levels and r²SCAN's", "program": "The DFT code and BoltzTraP2 26.3.1", "known_error": "In our only tests with gaps over 1 eV in r²SCAN, on three oxides and TiCoSb, whose gaps reach 2.2 eV, it fell short of all 14 measured coefficients, typically by a third."}, "notes": ["BoltzTraP2 interpolated the bands from 103 k-points that symmetry leaves distinct, and misses further points near the edges by about 1 meV.", "Each mass is that of one parabolic band with as many electrons and the same conductivity or Seebeck coefficient.", "The values without an axis are for grains of all orientations side by side.", "While one sign of carrier conducts, the coefficient depends on how the relaxation time changes with energy, and not on its length. The second set of values has scattering in proportion to the density of states, which in doped crystals missed measurements by more, nearly always falling short, and sometimes had the wrong sign.", "The highest power factor is sought among the dopings of 10¹⁷ to 10²¹ per cm³ that give the coefficient the carriers' own sign, and leave the Fermi level within 0.5 eV of the gap.", "Doping only moves the Fermi level in the static crystal's bands, which is crude at 10²¹ per cm³. Phonon drag and polarons are left out, and whether the crystal can be so doped or so heated isn't calculated.", "The remaining notes are on the crystal's structure and ground state.", "The gap of a halide in r²SCAN is typically 25 to 35% too narrow, by our tests."], "values": {"net_doping_per_cm3": [1e+18, 1e+19, 1e+20, 1e+21], "seebeck_coefficient_microvolt_per_K": {"300 K": [-444, -250, -91, -22], "600 K": [-534, -338, -156, -44], "900 K": [-588, -390, -201, -64]}, "seebeck_coefficient_with_scattering_by_density_of_states_microvolt_per_K": {"300 K": [-394, -205, -61, -9], "600 K": [-485, -289, -114, -18], "900 K": [-536, -339, -154, -28]}, "seebeck_coefficient_by_axis_microvolt_per_K": {"a": {"300 K": [-444, -250, -90, -22], "600 K": [-534, -338, -155, -44], "900 K": [-587, -390, -201, -64]}, "b": {"300 K": [-444, -251, -91, -24], "600 K": [-536, -339, -157, -47], "900 K": [-590, -392, -203, -67]}, "c": {"300 K": [-443, -250, -90, -21], "600 K": [-533, -336, -154, -41], "900 K": [-586, -388, -199, -59]}}, "conductivity_over_relaxation_time_1e18_per_ohm_m_s": {"300 K": [0.041, 0.41, 4.0, 32], "600 K": [0.04, 0.4, 3.9, 32], "900 K": [0.038, 0.38, 3.8, 32]}, "conductivity_over_relaxation_time_by_axis_1e18_per_ohm_m_s": {"a": {"300 K": [0.046, 0.46, 4.4, 36], "600 K": [0.044, 0.44, 4.3, 35], "900 K": [0.043, 0.43, 4.2, 35]}, "b": {"300 K": [0.044, 0.44, 4.3, 37], "600 K": [0.043, 0.43, 4.2, 37], "900 K": [0.042, 0.42, 4.1, 36]}, "c": {"300 K": [0.033, 0.33, 3.1, 25], "600 K": [0.031, 0.31, 3.0, 24], "900 K": [0.03, 0.3, 2.9, 24]}}, "fermi_level_above_the_conduction_band_bottom_eV": {"300 K": [-0.07, 0.0, 0.11, 0.47], "600 K": [-0.19, -0.07, 0.09, 0.47], "900 K": [-0.34, -0.15, 0.05, 0.46]}, "conductivity_mass_in_electron_masses": {"300 K": [0.69, 0.69, 0.71, 0.87], "600 K": [0.71, 0.71, 0.73, 0.88], "900 K": [0.73, 0.74, 0.75, 0.89]}, "seebeck_mass_in_electron_masses": {"300 K": [0.68, 0.68, 0.69, 0.74], "600 K": [0.69, 0.69, 0.69, 0.74], "900 K": [0.69, 0.69, 0.7, 0.73]}, "highest_power_factor_over_relaxation_time_1e10_W_per_m_K2_s": {"300 K": 3.5, "600 K": 9.5, "900 K": 17}, "doping_at_that_power_factor_per_cm3": {"300 K": 5e+19, "600 K": 1e+20, "900 K": 2e+20}, "seebeck_coefficient_at_that_power_factor_microvolt_per_K": {"300 K": -131, "600 K": -135, "900 K": -138}, "gap_of_these_bands_eV": 6.34}, "structure": {"cell": {"a": 7.064, "b": 10.792, "c": 6.656}, "sites": [["Zn", "4c", 0.25, 0.25, 0.25], ["As", "4a", 0, 0, 0], ["F", "4e", 0, 0.25, 0.3457], ["F", "8h", 0, 0.0249, 0.7475], ["F", "16j", 0.1768, 0.1141, 0.0288]], "relaxed_in": "r²SCAN", "starting_structure": "a guess, made by putting other elements into another crystal's structure, and relaxing or resizing it with learned potentials"}, "ground_state": {"method": "r²SCAN", "program": "dft", "energy_above_hull_meV_per_atom": 1, "magnetic_order": "none"}, "notes_on_the_results": {"notes": ["The bands are r²SCAN's, corrected by a fit to HSE06's own levels at 36 k-points. Near the edges the fit misses a point that is left out of it by about 2 meV, on average.", "The bands have a gap of 6.34 eV, against a gap of 4.57 eV in r²SCAN with spin–orbit coupling.", "Within 0.3 eV of their bottom, the conduction bands have minima at Γ (one valley)."]}, "run_times": {"this_property": ["r²SCAN+SOC single point with band energies, 4 runs (18 atoms, 48 k-points): from 9 s (bands at 6 k-points) to 19 s (bands at 33 k-points) on 16 vCPUs, summing to 62 s.", "Gaussian-process model of a hybrid's correction to the bands, 3 runs: 1 s each on 4 vCPUs (AMD EPYC), summing to 3 s.", "HSE06+SOC single point with band energies, 2 runs (18 atoms, 16 k-points, light settings): 50 s (bands at 12 k-points) and 3.2 min (bands at 18 k-points) on 16 vCPUs.", "BoltzTraP2, band interpolation and Boltzmann transport (18 atoms, 6 bands, 103 irreducible k-points): 5 s on 4 vCPUs (AMD EPYC).", "BoltzTraP2, band interpolation and search for valleys (18 atoms, 6 bands, 103 irreducible k-points): 3 s on 4 vCPUs (AMD EPYC).", "Together these used 82 vCPU-minutes."]}}